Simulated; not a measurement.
{"formula": "Y2Ru2Al", "space_group": "Immm", "property": "Mössbauer parameters", "of": {"nucleus": "99Ru"}, "method": {"name": "r²SCAN", "program": "dft", "known_error": "In our tests its isomer shifts missed 11 measured ones by 0.06 mm/s on average, of a range of 1.9."}, "notes": ["The parameters are for atoms at rest. Velocities are for the γ ray of 89.4 keV. The coupling is eQVzz, for the excited level's tabulated quadrupole moment Q of +231 mb (Stone, IAEA, INDC(NDS)-0833, 2021).", "The isomer shift is against Ru metal, from the density at the nucleus by a straight line that is fitted to the measured shifts of 11 sites. Four of those are complex ions, which we calculated in salts of our own choice. We haven't compared this nucleus's calculated couplings with measured ones."], "caution": "The crystal's structure or ground state is in some doubt; see the notes after the results.", "values": {"sites": {"Ru": {"isomer_shift_mm_per_s": 0.08, "quadrupole_coupling_mm_per_s": -0.87, "Vzz_1e21_V_per_m2": -11.2, "asymmetry": 0.35, "Vzz_axis": "along b (towards a neighbouring Ru)"}}}, "structure": {"cell": {"a": 4.066, "b": 5.767, "c": 8.543}, "sites": [["Y", "4i", 0, 0, 0.2941], ["Ru", "4g", 0, 0.2746, 0], ["Al", "2b", 0, 0.5, 0.5]], "relaxed_in": "r²SCAN", "starting_structure": "a calculated one, made by putting other elements into a structure from the Materials Project or the Crystallography Open Database and relaxing it with the learned potential PET-OMat"}, "ground_state": {"method": "r²SCAN", "program": "dft", "energy_above_hull_meV_per_atom": 0, "magnetic_order": "none"}, "notes_on_the_results": {"notes": ["By Löwdin's projections, Ru's d orbitals hold 7.59 electrons, and dxy + dx²−y² − (dxz + dyz)/2 − dz² is +0.14, with z along the axis of Vzz. These counts move charge from anions to cations, so they compare only between sites with like neighbours, and to about 0.03 electron. A positive imbalance makes Vzz more positive, but uneven p orbitals, which aren't counted, often outweigh it.", "The remaining notes are on the crystal's structure and ground state.", "Learned potentials relaxed some other structures of this formula and put them higher, and DFT didn't calculate them, so one may still be lower."]}, "run_times": {"this_property": ["r²SCAN single point with electric field gradients (5 atoms, 4,000 k-points): 12 s on 16 vCPUs (AMD EPYC).", "r²SCAN single point with electric field gradients (5 atoms, 1,944 k-points): 17 s on 4 vCPUs (AMD EPYC).", "r²SCAN single point (5 atoms, 864 k-points): 14 s on 4 vCPUs (AMD EPYC).", "Together these used 5.3 vCPU-minutes."]}}